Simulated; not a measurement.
{"formula": "Sr2Ir3PtGa4", "space_group": "P-4m2", "property": "Mössbauer parameters", "of": {"nucleus": "193Ir"}, "method": {"name": "r²SCAN", "program": "our DFT code", "known_error": "These runs use's own PAW data, which differ from the ground state's."}, "notes": ["Spin–orbit coupling is left out, which can move the gradients at and beside Ir and Pt. In our tests it moved some heavy elements' by next to nothing, and Bi's in Bi₂Se₃ by over half."], "values": {"sites": {"Ir1": {"isomer_shift_mm_per_s": -0.26, "quadrupole_splitting_mm_per_s": 2.57, "Vzz_1e21_V_per_m2": 16.7, "asymmetry": 0, "Vzz_axis": "along c"}, "Ir2": {"isomer_shift_mm_per_s": 1.08, "quadrupole_splitting_mm_per_s": -2.17, "Vzz_1e21_V_per_m2": -14.1, "asymmetry": 0.04, "Vzz_axis": "along c (towards a neighbouring Ga)"}}, "mean_isomer_shift_mm_per_s": 0.63}, "structure": {"cell": {"a": 4.293, "c": 10.347}, "sites": [["Sr", "2g", 0, 0.5, 0.2472], ["Ir", "1a", 0, 0, 0], ["Ir", "2g", 0, 0.5, 0.6279], ["Pt", "1b", 0.5, 0.5, 0], ["Ga", "1c", 0.5, 0.5, 0.5], ["Ga", "1d", 0, 0, 0.5], ["Ga", "2g", 0, 0.5, 0.8717]], "relaxed_in": "r²SCAN", "starting_structure": "a calculated one from the Alexandria database"}, "ground_state": {"method": "r²SCAN", "program": "our DFT code", "energy_above_hull_meV_per_atom": 33, "magnetic_order": "none"}, "repeats": [{"of": "a Mössbauer calculation", "report": ["Mössbauer parameters of ¹⁹³Ir, by VASP in r²SCAN, for the crystal at rest and without moments. Every atom is held where it was in our DFT code's calculation of the quadrupole splitting.", "Ir1: quadrupole splitting +3.82 mm/s, from Vzz = +24.8 along c and η = 0.", "Ir2: quadrupole splitting −2.71 mm/s, from Vzz = −17.5 along c (towards a neighbouring Ga) and η = 0.04.", "Vzz is in 10²¹ V/m², and the splitting is for Q = +751 mb.", "Spin–orbit coupling is left out, which can move the gradients at and beside Ir and Pt.", "By ABINIT in r²SCAN, with every atom held where it was in our DFT code's calculation, the isomer shift of ¹⁹³Ir is −0.27 mm/s at Ir1 and +1.03 mm/s at Ir2, with a mean of +0.59. ABINIT freezes the core electrons, so it has a straight-line calibration of its own, which misses 7 measured sites by 0.18 mm/s on average.", "ABINIT's shift is for our DFT code's structure, and comes from a line of its own, fitted to nearly the same measured crystals. The number of sites follows from the structure, which the repeat holds, so it isn't checked.", "In our repeats of about 150 crystals, VASP's gradients of over 10²¹ V/m² at Os to Hg differed in size from those of our DFT code by a median 19%, and were the larger four times in five."]}], "notes_on_the_results": {"notes": ["The parameters are for atoms at rest. Velocities are for the γ ray of 73 keV. The splitting has the sign of eQVzz, for the ground level's tabulated quadrupole moment Q of +751 mb (Stone, IAEA, INDC(NDS)-0833, 2021). A site's number counts its element's sites in the structure's order.", "By Löwdin's projections in our DFT code, Ir1's d orbitals hold 8.15 electrons, and dxy + dx²−y² − (dxz + dyz)/2 − dz² is −0.19, with z along the axis of Vzz; Ir2's d orbitals hold 8.22 electrons, and dxy + dx²−y² − (dxz + dyz)/2 − dz² is +0.05, with z along the axis of Vzz. These counts move charge from anions to cations, so they compare only between sites with like neighbours, and to about 0.03 electron. A positive imbalance makes Vzz more positive, but uneven p orbitals, which aren't counted, often outweigh it.", "The isomer shift is against Ir metal, from the density at the nucleus by a straight line that is fitted to the measured shifts of 7 sites. So few sites make the known error itself unsure, and five of them are complex ions, which we calculated in salts of our own choice."]}, "run_times": {"this_property": ["Our DFT code, r²SCAN single point with electric field gradients (10 atoms, 2,048 k-points): 3.4 min on 4 vCPUs (Intel Xeon).", "Our DFT code, r²SCAN single point with electric field gradients on a coarser k-mesh as a check (10 atoms, 968 k-points): 35 s on 4 vCPUs (Intel Xeon).", "Our DFT code, r²SCAN single point (10 atoms, 486 k-points): 44 s on 4 vCPUs (AMD EPYC).", "Together these used 19 vCPU-minutes."]}}